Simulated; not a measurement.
{"formula": "Ca(N3)2", "space_group": "Fddd", "property": "dielectric response", "method": {"name": "r²SCAN perturbation theory, at 0 K", "program": "dft", "known_error": "In our tests against measurements, in r²SCAN, electronic permittivities of main-group and closed-shell compounds were typically 4% too high (65 crystals), and static ones under 20 were 4% off (85, mostly measured at room temperature)."}, "notes": ["The indices and the reflectance, at normal incidence, hold well below the gap and above the vibrations, and the polarisability is by Clausius and Mossotti's relation. A single permittivity is a mean over directions, and the single index and the reflectance follow from the mean electronic permittivity. The principal indices are listed lowest first, and the birefringence is their spread.", "Tensors have x along a and y in the plane of a and b, and a Born tensor is that of the atom at its site's listed position, with a row for each direction of the field. An element's sites are numbered in the structure's order.", "The listed frequencies are harmonic, at Γ and transverse, with each degenerate set given once. Stability away from Γ wasn't calculated.", "The remaining notes are on the crystal's structure and ground state.", "r²SCAN makes azides too stable beside N₂. So an azide can seem stable though the real one would release energy by giving off N₂.", "The gap in r²SCAN is typically 20 to 30% too narrow, by our tests."], "caution": "The crystal's structure or ground state is in some doubt; see the notes after the results.", "structure": {"origin_choice": 2, "cell": {"a": 5.909, "b": 11.049, "c": 11.28}, "sites": [["Ca", "8a", 0.125, 0.125, 0.125], ["N", "16g", 0.125, 0.125, 0.4994], ["N", "32h", 0.0261, 0.3065, 0.9986]], "relaxed_in": "r²SCAN", "starting_structure": "a calculated one from the Materials Project"}, "values": {"static_permittivity": 7.13, "electronic_permittivity": 3.01, "ionic_permittivity": 4.13, "refractive_index": 1.73, "principal_refractive_indices": [1.515, 1.762, 1.903], "birefringence": 0.387, "reflectance_below_the_gap": 0.072, "electronic_polarisability_Å3_per_formula_unit": 8.81, "static_permittivity_tensor": [[9.61, 0, 0], [0, 6.73, 0], [0, 0, 5.06]], "electronic_permittivity_tensor": [[3.62, 0, 0], [0, 3.1, 0], [0, 0, 2.3]], "born_charges_e": [{"site": "Ca", "mean": 2.78, "tensor": [[3.29, 0, 0], [0, 2.81, 0], [0, 0, 2.24]]}, {"site": "N1", "mean": 1.19, "tensor": [[2.15, -1.82, 0], [-1.61, 1.47, 0], [0, 0, -0.04]]}, {"site": "N2", "mean": -1.29, "tensor": [[-1.9, 1.04, 0.05], [0.98, -1.43, 0.1], [0.1, 0.15, -0.54]]}], "infrared_active_frequencies_cm-1": [63, 134, 184, 199, 200, 221, 254, 266, 652, 653, 657, 1404, 2181, 2190], "permittivity_that_each_adds": [0.0, 0.01, 0.83, 1.17, 0.74, 0.73, 0.4, 0.08, 0.01, 0.02, 0.01, 0.0, 0.08, 0.05], "other_optical_frequencies_cm-1": [68, 163, 163, 166, 170, 178, 193, 215, 216, 216, 232, 232, 260, 263, 309, 653, 669, 673, 673, 674, 1404, 1412, 1412, 2110, 2166], "highest_polar_longitudinal_frequency_cm-1": 2258}, "ground_state": {"method": "r²SCAN", "program": "dft", "energy_above_hull_meV_per_atom": 86, "magnetic_order": "none"}, "notes_on_the_results": {"notes": ["Of the 4.13 that the ions add to the mean permittivity, 1.17 comes from the vibration at 199 cm⁻¹ (kinetic energy 58% N and 42% Ca), 0.83 from that at 184 cm⁻¹ (64% Ca and 36% N) and 0.74 from that at 200 cm⁻¹ (57% N and 43% Ca). The polar vibrations' mean frequency, weighted by what each adds and taken over inverse squares, is 208 cm⁻¹.", "The lowest optical vibration's kinetic energy is 99% N, and the highest one's 100% N.", "The structure's symmetry forbids piezoelectricity.", "The remaining notes are on the crystal's structure and ground state.", "Learned potentials relaxed some other structures of this formula and put them higher, and DFT didn't calculate them, so one may still be lower."]}, "run_times": {"this_property": ["r²SCAN DFPT Γ-point phonons, permittivity and Born charges with their ground state (14 atoms, 45 k-points, further k-points of its own for the field's response): 15 s on 16 vCPUs (AMD EPYC)."]}}